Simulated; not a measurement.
{"formula": "LaCo4Ga6", "space_group": "P-6m2", "property": "plasma frequency and Fermi velocity", "method": {"name": "r²SCAN", "program": "The DFT code and BoltzTraP2 26.3.1", "known_error": "In our tests on 28 metals, its plasma frequencies missed the measured ones by 13% in the median and were mostly too high, most of all in the magnets Fe and FeSn, at 1.7 and 2.6 times the measured."}, "notes": ["BoltzTraP2 interpolated the bands from 1272 irreducible k-points. The sums over the Fermi surface are at 300 K, without spin–orbit coupling, averaged over magnetic domains. The plasma frequency is Drude's, unscreened. All electrons are taken to have one mean free path λ, which isn't calculated. Correlations that make electrons heavier are left out.", "These are the figures of the magnetic order that is given, and can change much with that order.", "The remaining notes are on the crystal's structure and ground state.", "r²SCAN puts the magnetic metals Cr, Fe and Co too low in energy beside many of their compounds, so one that has been made can seem unstable, most of all where that element is among its competing phases.", "r²SCAN can give a metal moments that are too large, or that the real one lacks, and can choose the wrong order."], "caution": "The crystal's structure or ground state is in some doubt; see the notes after the results.", "values": {"plasma_frequency_eV": 1.81, "rms_fermi_velocity_1e5_m_per_s": 1.77, "resistivity_times_mean_free_path_1e-16_ohm_m2": 29.3, "lowest_plasma_frequency_eV": 1.81, "highest_plasma_frequency_eV": 1.82, "resistivity_times_mean_free_path_along_best_axis_1e-16_ohm_m2": 28.9, "resistivity_times_mean_free_path_along_worst_axis_1e-16_ohm_m2": 29.9}, "structure": {"cell": {"a": 6.929, "c": 4.038}, "sites": [["La", "1a", 0, 0, 0], ["Co", "1c", "1/3", "2/3", 0], ["Co", "3k", 0.7809, 0.2191, 0.5], ["Ga", "3j", 0.5309, 0.4691, 0], ["Ga", "3k", 0.2018, 0.7982, 0.5]], "relaxed_in": "r²SCAN", "starting_structure": "a calculated one from the Alexandria database"}, "ground_state": {"method": "r²SCAN", "program": "dft", "energy_above_hull_meV_per_atom": 146, "magnetic_order": "antiferromagnetic"}, "notes_on_the_results": {"notes": ["The plasma frequency is 1.82 eV in the ab plane and 1.81 along c, with a root mean square of 1.81. On their own k-mesh, these sums have 0.61 states per eV and atom at the Fermi level.", "The resistivity times λ is 28.9 × 10⁻¹⁶ Ω m² in the ab plane and 29.9 along c, with a harmonic mean of 29.3.", "The remaining notes are on the crystal's structure and ground state.", "In its magnetic order, a distortion strains the crystal by up to 0.5% and shifts atoms by up to 0.05 Å, which is averaged out in the structure that is given."]}, "run_times": {"this_property": ["r²SCAN single point with band energies, 11 runs (22 atoms, 384 k-points, spin-polarised): from 93 s (bands at 69 k-points) to 11 min (bands at 320 k-points) on 16 vCPUs, summing to 49 min.", "BoltzTraP2, band interpolation and Boltzmann transport, 4 runs (22 atoms, 20 bands): from 4 s (69 irreducible k-points) to 12 s (1,272 irreducible k-points) on 4 vCPUs (Intel Xeon), summing to 25 s.", "Together these used 13 vCPU-hours."]}}